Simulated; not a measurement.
{"formula": "NdRu4P12", "space_group": "Im-3", "property": "optical response and colour of a metal", "method": {"name": "r²SCAN", "program": "our DFT code", "known_error": "In our tests on 21 metals, its reflectance near 633 nm missed the measured one by 4 percentage points in the median, but by 19 to 28 in copper, TiN and AuAl₂, and in an earlier test by 38 in VN."}, "notes": ["The spectrum is that of independent particles, without local fields or spin–orbit coupling. The free electrons' damping isn't calculated, but taken as 0.1 eV. The transitions between bands are smeared by 0.1 eV, and their lifetimes, which would smooth peaks and dips, are left out.", "A reflectance is a flat surface's at normal incidence, and the colour is that of its mirror reflection in daylight. They and ε are means over polarisations. The film is free-standing and has that mean ε, and the sunlight is AM1.5G. The sphere is far smaller than the wavelength, and a value for a range is a mean over photon energy.", "The 4f electrons of Nd are held in the core, so every transition from or to them is missing.", "The lowest plasmon is taken as the first energy at which ε₁ rises through zero with an ε₂ under 2, or under 5 if that zero is sharp. The strongest peak of energy loss can lie far higher. Over 8 eV ε₁ often grazes zero, so the plasmon can be many eV wide, and another zero could have counted. Its energy hasn't been tested against measurement.", "The remaining notes are on the crystal's structure and ground state.", "Nd is calculated as trivalent, with its 4f electrons held in the core, so their moment and levels are left out. Its PAW file is pslibrary's, regenerated with an added f projector that was set by agreement with VASP."], "structure": {"cell": {"a": 8.072}, "sites": [["Nd", "2a", 0, 0, 0], ["Ru", "8c", 0.25, 0.25, 0.25], ["P", "24g", 0, 0.1434, 0.3578]], "relaxed_in": "r²SCAN", "starting_structure": "a calculated one from the Materials Project"}, "values": {"unscreened_plasma_energy_of_free_electrons_eV": 1.58, "lowest_plasmon_eV": 20.58, "interband_onset_eV": 0.32, "reflectance_percent": {"450 nm": 43, "550 nm": 43, "633 nm": 45, "650 nm": 45}, "permittivity_at_633_nm": {"ε1": 21, "ε2": 11}, "interband_ε2": {"0.5 eV": 8.7, "0.75 eV": 13, "1 eV": 5.9, "1.25 eV": 5.0, "1.5 eV": 4.3, "2 eV": 11, "3 eV": 13, "5 eV": 17}, "colour_CIELAB": {"L*": 72, "a*": 1, "b*": 0, "C*": 1}, "sunlight_absorbed_by_an_opaque_piece_percent": 58, "daylight_through_a_10_nm_film_percent": 28, "absorption_of_a_small_sphere_in_water_um2_per_um3": {"400 to 700 nm": 5.3, "700 to 1350 nm": 1.6}, "mean_interband_ε2_from_800_to_2500_nm": 7.7}, "ground_state": {"method": "r²SCAN", "program": "our DFT code", "energy_above_hull_meV_per_atom": 16, "magnetic_order_without_4f_moments": "none"}, "notes_on_the_results": {"notes": ["The mean ε₁ first rises through zero at 0.29 eV, but with an ε₂ of 9.8 that is too damped to count as a plasmon. The lowest zero that is sharp, or has little loss, is the plasmon at 20.58 eV.", "Up to 8 eV, the mean ε₂ of the transitions between bands has local peaks of 15 at 0.7 eV and 24 at 4.0 eV. It first reaches 1 at 0.32 eV. A clear window, in which it stays under 1 just above the plasmon, is looked for only where the plasmon lies under 5 eV.", "Between 0.5 and 5 eV, a small sphere of it in water absorbs with its most prominent peak at 0.83 eV, where its cross-section for each volume is 2.8 μm² per μm³ and ε is 11 + 10i. By 5 eV that cross-section has risen further, to 30. The sphere's plasmon needs ε₁ near −3.5 and a small ε₂."]}, "run_times": {"this_property": ["Our DFT code, r²SCAN single point with independent-particle optics (17 atoms, 256 k-points, 105 empty bands): 17 min on 4 vCPUs (AMD EPYC)."]}}